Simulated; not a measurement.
{"formula": "Ba4ZrRu3O12", "space_group": "R-3m", "property": "vacancy", "of": {"defect": "Ba vacancy", "site": ["Ba", "6c", 0, 0, 0.129], "charge": 0}, "method": {"name": "r²SCAN supercell, relaxed in a fixed cell", "program": "dft", "known_error": "In 25 pure metals the vacancy's energy was 0.3 eV from the measured one on average and up to 1.1 eV off, and five vacancies other than O's in compounds with a gap were 0.2 to 1.1 eV too low; no alloy or metallic compound was checked, and of magnetic compounds only two oxides, whose O vacancies were 0.3 and 0.9 eV too high."}, "notes": ["It is in an antiferromagnetic supercell of 80 atoms that repeats every 11.6 Å.", "In the compound the chemical potential of Ba is at most its element's, and wherever it is lower, the vacancy costs less by as much.", "Only the neutral defect was calculated, though in a crystal with a gap a charged one may cost less.", "An element's sites are numbered in the order in which the structure lists them.", "The remaining notes are on the crystal's structure and ground state.", "r²SCAN can choose the wrong magnetic order, or give one to a crystal that really has none."], "caution": "Some of these results are doubtful; see the notes after them.", "values": {"formation_energy_with_its_atom_put_in_its_element_eV": 6.23, "the_same_with_no_atom_moved_eV": 7.14, "element_as": "bcc Ba (space group Im-3m)", "change_of_net_moment_muB": 2.0}, "structure": {"cell": {"a": 5.809, "c": 28.891}, "sites": [["Ba", "6c", 0, 0, 0.129], ["Ba", "6c", 0, 0, 0.2865], ["Zr", "3a", 0, 0, 0], ["Ru", "3b", 0, 0, 0.5], ["Ru", "6c", 0, 0, 0.4127], ["O", "18h", 0.1553, 0.8447, 0.4556], ["O", "18h", 0.1633, 0.8367, 0.6256]], "relaxed_in": "r²SCAN", "starting_structure": "a calculated one from the Materials Project"}, "ground_state": {"method": "r²SCAN", "program": "dft", "energy_above_hull_meV_per_atom": 0, "magnetic_order": "antiferromagnetic", "kind_of_order_is_decided_in_this_method": false}, "notes_on_the_results": {"notes": ["Those differ slightly, which adds to the error of any difference between the runs, and can by itself fail a check.", "Of the sites that DFT relaxed, the cheapest is Ba1.", "Relaxing moves the nearest atoms: 12 O by 0.09 Å outwards on average.", "The crystal's gap in r²SCAN is 0.33 eV, and the vacancy leaves no level deep in it, and no free electrons or holes.", "A learned potential (PET-OMat) gave DFT its first guesses, and found no other low minimum by pushing the atoms around this vacancy. Eight further starting structures for DFT had a new bond between two of the vacancy's anions. Those gave no clearly lower form. Also relaxed: Ba1 from a starting structure with bonded anions, 0.14 eV higher (its largest move is Ba's 0.24 Å); Ba2 from its first guess, 0.40 eV higher (its largest move is Ba's 0.15 Å and its highest filled level lies about 0.1 eV above the valence band); Ba2 from a starting structure with bonded anions, 0.49 eV higher (its largest move is Ba's 0.13 Å); Ba2 from a starting structure with bonded anions, 0.58 eV higher; Ba1 from a starting structure with bonded anions, 4.41 eV higher; Ba1 from a starting structure with bonded anions, 4.43 eV higher; Ba2 from a starting structure with bonded anions, 4.76 eV higher.", "The remaining notes are on the crystal's structure and ground state.", "The magnetic order is undecided, since the states that were compared may fill their orbitals differently.", "Without a U, the gap in r²SCAN of a compound with moments on an open d shell can be several times too narrow.", "The ground state leaves out spin–orbit coupling, which is strong on Ru, and can change or remove the moments, and with them the order and any gap."]}, "run_times": {"this_property": ["The learned potential PET-OMat, relaxations of a supercell with a vacancy (79 atoms, 2 defect positions): 49 s on 16 vCPUs (Intel Xeon).", "r²SCAN relaxation in a fixed cell, 11 runs (2×2×2 k-mesh, spin-polarised): from 80 s (80 atoms, 6 steps) to 7.1 min (79 atoms, 13 steps) on 16 vCPUs, summing to 50 min.", "r²SCAN single point, 14 runs (spin-polarised): from 22 s (40 atoms, 16 k-points) to 5.8 min (79 atoms, 48 k-points) on 16 vCPUs, summing to 22 min.", "r²SCAN single point (79 atoms, 2×2×2 k-mesh, spin-polarised): 6.4 min on 16 vCPUs (Intel Xeon).", "Together these used 21 vCPU-hours.", "Its runs, timed or not, include those on the perfect crystal, but not any shared ones behind its element's energy."]}}